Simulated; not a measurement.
{"formula": "NiFe2O4", "space_group": "Imma", "property": "relaxed structure and ground state", "method": {"name": "r²SCAN", "program": "dft", "in_general": "The crystal is relaxed with density functional theory in a plane-wave PAW code, using r²SCAN, a meta-GGA functional, with spin. DFT starts from a learned potential's guess (PET-MAD or PET-OMat) where that lies near the starting structure, and from the starting structure too where the guess goes far. A few collinear magnetic orders are tried wherever a moment survives, and the relaxation keeps the starting symmetry unless such an order lowers it. All this is at 0 K, for perfectly ordered crystals, without zero-point energy, spin–orbit coupling, a Hubbard U or long-range dispersion forces.", "caveats": ["The real crystal is a cubic inverse spinel, with Ni and Fe mixed on the octahedral sites. This is an ordered model of it, in Imma, whose a and b axes lie at 45° to the cube's."]}, "structure": {"cell": {"a": 5.886, "b": 5.885, "c": 8.264}, "sites": [["Ni", "4a", 0, 0, 0], ["Fe", "4c", 0.25, 0.25, 0.25], ["Fe", "4e", 0, 0.25, 0.6223], ["O", "8h", 0, 0.0136, 0.2479], ["O", "8i", 0.2403, 0.25, 0.0083]], "relaxed_in": "r²SCAN", "starting_structure": "a calculated one from the Materials Project", "before_relaxation": {"space_group": "Imma", "cell": {"a": 5.878, "b": 5.881, "c": 8.26}, "sites": [["Ni", "4a", 0, 0, 0], ["Fe", "4c", 0.25, 0.25, 0.25], ["Fe", "4e", 0, 0.25, 0.6225], ["O", "8h", 0, 0.0135, 0.2477], ["O", "8i", 0.2404, 0.25, 0.0084]]}}, "values": {"volume_Å3_per_atom": 10.22, "density_g_per_cm3": 5.44, "formation_energy_eV_per_atom": -1.581, "cohesive_energy_eV_per_atom": 5.2, "band_gap_eV": 0.68, "least_direct_gap_eV": 0.93, "magnetic_order": "ferrimagnetic", "net_spin_moment_μB_per_formula_unit": 2.0, "largest_atomic_spin_moment_μB": 3.82}, "notes_on_the_results": {"notes": ["Relaxed NiFe₂O₄: space group Imma, 14 atoms in the primitive cell, 10.22 Å³ per atom, 5.44 g/cm³", "Neighbours: Ni has 6 O (4 at 2.04 and 2 at 2.05 Å) [NiO₆ octahedron, angles 86 to 94°]. Fe1 has 6 O (2 at 2.00 and 4 at 2.03 Å) [FeO₆ octahedron, angles 87 to 93°]. Fe2 has 4 O (2 at 1.87 and 2 at 1.89 Å) [FeO₄ tetrahedron]. O1 has 3 Fe (1 at 1.89 and 2 at 2.03 Å) and 1 Ni at 2.05 Å. O2 has 2 Fe at 1.87 and 2.00 Å and 2 Ni at 2.04 Å. The shortest Ni–Fe distance is 2.93 Å, Ni–Ni 2.94 Å and Fe–Fe 2.94 Å.", "Formation energy: −1.581 eV per atom, from ferromagnetic fcc Ni (space group Fm-3m), ferromagnetic bcc Fe (space group Im-3m) and O₂ molecules.", "Magnetism: ferrimagnetic, with a net moment of 2.00 μB per formula unit (μ₀M = 0.326 T). Spins are parallel out to 2.94 Å, and opposed in all of the Fe1–Fe2 pairs at 3.41 Å and in all of the Fe2–Ni pairs at 3.44 Å. The moments within atomic spheres, whose radii are about 0.4 of each atom's shortest bond and so grow with it, are Ni 1.56, Fe1 3.82, Fe2 −3.54, O1 0.11, O2 0.04 μB.", "This is the lowest state found from 19 collinear starts. On the structure relaxed from parallel spins, rougher runs with fewer k-points give the states these energies in meV per Ni or Fe atom, by the share of pairs that are opposed: this order (none of Fe1–Ni at 2.96 Å, all of Fe1–Fe2 at 3.44 Å and all of Fe2–Ni at 3.48 Å), −284; half of Fe1–Ni at 2.96 Å, all of Fe1–Fe2 at 3.44 Å and half of Fe2–Ni at 3.48 Å, −233; half of Fe1–Ni at 2.96 Å, half of Fe1–Fe2 at 3.44 Å and all of Fe2–Ni at 3.48 Å, −191; all of Fe1–Ni at 2.96 Å, all of Fe1–Fe2 at 3.44 Å and none of Fe2–Ni at 3.48 Å, −184; Fe opposed to Ni (all of Fe1–Ni at 2.96 Å, none of Fe1–Fe2 at 3.44 Å and all of Fe2–Ni at 3.48 Å), −93; parallel, 0. With each relaxed and with the full k-points, this state lies 300 meV per Ni or Fe atom below parallel spins. The list leaves out further states, from −177 up.", "Band gap (r²SCAN): 0.68 eV, from the top of the valence bands at Γ in the majority spin to the bottom of the conduction bands at Γ in the other. The least direct gap within one spin is 0.93 eV, at the zone-boundary point k = (0, 0, 1). Here k is in the reciprocal axes of the conventional cell."]}, "run_times": {"this_calculation": ["r²SCAN single point, 20 runs: from 12 s (14 atoms, 72 k-points, light settings) to 2.1 min (14 atoms, 72 k-points, spin-polarised, light settings) on 4 vCPUs (Intel Xeon), summing to 15 min.", "r²SCAN single point, 3 runs (14 atoms, spin-polarised): from 28 s to 56 s (both of those: 300 k-points) on 16 vCPUs (Intel Xeon), summing to 1.9 min.", "r²SCAN relaxation, 2 runs (14 atoms, 5×5×5 k-mesh, spin-polarised, 6 steps): 30 to 53 s each on 16 vCPUs (Intel Xeon).", "r²SCAN single point with band energies, 2 runs (14 atoms, 300 k-points, spin-polarised): 49 s (bands at 16 k-points) and 58 s (bands at 153 k-points) on 16 vCPUs (Intel Xeon).", "Together these used 2.4 vCPU-hours."]}}